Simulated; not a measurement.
{"formula": "Ti2CoNi9", "space_group": "P4/mmm", "property": "optical response and colour of a metal", "method": {"name": "r²SCAN", "program": "dft", "known_error": "In our tests on 21 metals, its reflectance near 633 nm missed the measured one by 4 percentage points in the median, but by 19 to 28 in copper, TiN and AuAl₂, and in an earlier test by 38 in VN."}, "notes": ["The spectrum is that of independent particles, without local fields or spin–orbit coupling. The free electrons' damping isn't calculated, but taken as 0.1 eV. The transitions between bands are smeared by 0.1 eV, and their lifetimes, which would smooth peaks and dips, are left out.", "A reflectance is a flat surface's at normal incidence, and the colour is that of its mirror reflection in daylight. They and ε are means over polarisations. The film is free-standing and has that mean ε, and the sunlight is AM1.5G. The sphere is far smaller than the wavelength, and a value for a range is a mean over photon energy.", "These are the figures of the magnetic order that is given, and can change much with that order. The plasma energy and colour can be far off if the moments are false.", "The lowest plasmon is taken as the first energy at which ε₁ rises through zero with an ε₂ under 2, or under 5 if that zero is sharp. The strongest peak of energy loss can lie far higher. Over 8 eV ε₁ often grazes zero, so the plasmon can be many eV wide, and another zero could have counted. Its energy hasn't been tested against measurement.", "The remaining notes are on the crystal's structure and ground state.", "r²SCAN puts the magnetic metals Cr, Fe and Co too low in energy beside many of their compounds, so one that has been made can seem unstable, most of all where that element is among its competing phases.", "r²SCAN can give a metal moments that are too large, or that the real one lacks, and can choose the wrong order."], "caution": "The crystal's structure or ground state is in some doubt; see the notes after the results.", "values": {"unscreened_plasma_energy_of_free_electrons_eV": 2.61, "least_unscreened_plasma_energy_over_polarisations_eV": 2.13, "polarisation_of_plasmon_and_onset": "across c", "lowest_plasmon_eV": 11.8, "interband_onset_eV": null, "reflectance_percent": {"450 nm": 67, "550 nm": 65, "633 nm": 65, "650 nm": 66}, "permittivity_at_633_nm": {"ε1": -4.8, "ε2": 35}, "interband_ε2": {"0.5 eV": 47, "0.75 eV": 39, "1 eV": 56, "1.25 eV": 55, "1.5 eV": 59, "2 eV": 35, "3 eV": 20, "5 eV": 7.1}, "plasmonic_quality_−ε1/ε2_at_633_nm": 0.14, "colour_CIELAB": {"L*": 84, "a*": 1, "b*": -2, "C*": 2}, "sunlight_absorbed_by_an_opaque_piece_percent": 34, "daylight_through_a_10_nm_film_percent": 12, "width_of_hyperbolic_range_eV": 0.0, "absorption_of_a_small_sphere_in_water_um2_per_um3": {"400 to 700 nm": 8.9, "700 to 1350 nm": 2.3}, "mean_interband_ε2_from_800_to_2500_nm": 51}, "structure": {"cell": {"a": 3.551, "c": 10.627}, "sites": [["Ti", "2g", 0, 0, 0.3294], ["Co", "1a", 0, 0, 0], ["Ni", "1c", 0.5, 0.5, 0], ["Ni", "2e", 0, 0.5, 0.5], ["Ni", "2h", 0.5, 0.5, 0.3318], ["Ni", "4i", 0, 0.5, 0.1618]], "relaxed_in": "r²SCAN", "starting_structure": "a calculated one from the Alexandria database"}, "ground_state": {"method": "r²SCAN", "program": "dft", "energy_above_hull_meV_per_atom": 36, "magnetic_order": "ferromagnetic", "kind_of_order_is_decided_in_this_method": false}, "notes_on_the_results": {"notes": ["The free electrons' plasma energy is 2.61 eV (2.8 across c and 2.1 along c). The plasmon is given for light polarised across c, where the crystal conducts best. That polarisation's ε₁ first rises through zero at 0.43 eV, but with an ε₂ of 69 that is too damped to count as a plasmon. The lowest zero that is sharp, or has little loss, is the plasmon at 11.80 eV.", "Up to 8 eV, the mean ε₂ of the transitions between bands has a local peak of 60 at 1.4 eV. For light polarised across c, the ε₂ of the transitions between bands is already over 1 at 0.3 eV, the lowest energy that is looked at, so no onset is given. A clear window, in which it stays under 1 just above the plasmon, is looked for only where the plasmon lies under 5 eV.", "At 633 nm, depending on the polarisation, it reflects 64% across c and 66% along c, a contrast of 2 points.", "The absorption of a small sphere of it in water has no strong, clear peak between 0.5 and 5 eV, but rises to 74 μm² per μm³ by 5 eV. The sphere's plasmon needs ε₁ near −3.5 and a small ε₂.", "From 1.53 eV to 1.70 eV, ε₁ is negative for one polarisation and positive for another, and that is the widest of several such stretches. But to count as hyperbolic it has to be larger in size than ε₂ in both, and no such range is 0.05 eV wide. Within that stretch it comes nearest at 1.60 eV, where ε is 6.4 + 50i across c and −8.1 + 68i along c.", "The remaining notes are on the crystal's structure and ground state.", "The magnetic order is undecided, since the lowest states are too close to rank with confidence."]}, "run_times": {"this_property": ["r²SCAN single point with independent-particle optics (12 atoms, 784 k-points, 196-point k-mesh for the optics, 211 bands, k·p interpolation between the k-points, spin-polarised): 80 s on 16 vCPUs (AMD EPYC)."]}}